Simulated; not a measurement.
{"formula": "Zn2Ge3O8", "space_group": "P4_332", "property": "thermal expansion", "method": {"name": "the quasi-harmonic approximation to first order (Grüneisen's relation), by finite displacements in r²SCAN", "program": "The DFT code for the forces and stresses, with our own scripts for the phonons and their sums", "known_error": "In our test of r²SCAN on 31 insulators without moments, mostly simple and all bonded in three dimensions, the mean coefficient near 300 K was typically 9% from the measured one, and nine in ten were within 20%."}, "notes": ["The phonons are frozen waves at one special wavevector, in a supercell of 104 atoms, with the crystal pulled and pushed by up to 0.8%.", "The modes and the stiffness are kept as at 0 K, so above 300 K a real crystal's coefficient usually rises further than these do.", "The full quasi-harmonic approximation, which lets the crystal soften as it swells and here, as a simplification, takes each frequency as a straight line in the strain, tends to overshoot in insulators.", "In our test, a finer set of wavevectors typically moved the Grüneisen parameter of a group of modes by under 0.1, but by up to 0.4, and its mean frequency by up to 6%.", "The listed modes are at the volume of 0 K, and their Grüneisen parameters are for pressure from all sides. A single mode's is less sure than a group's, above all at a low frequency.", "Left out are defects, melting and other changes of phase, and any anharmonicity beyond the modes' shift with strain.", "A mean coefficient is over the directions, and at one temperature unless a range is named. The bulk moduli are Reuss's bound. Those at 0 and 300 K are the static lattice's at those temperatures' volumes, so they have only the softening that comes from swelling. The modes are grouped by frequency, and their Grüneisen parameters are weighted by heat capacity. Those, the thermal pressures and any compliances are at the volume of 0 K with zero-point motion, and the mean coefficient is the thermal pressure over three times the modulus there.", "The remaining notes are on the crystal's structure and ground state.", "The gap in r²SCAN is typically 20 to 30% too narrow, by our tests."], "values": {"mean_linear_expansion_at_300_K_1e-6_per_K": 5.3, "mean_linear_expansion_by_temperature_1e-6_per_K": {"100 K": 1.4, "200 K": 3.7, "300 K": 5.3, "400 K": 6.1, "500 K": 6.6, "700 K": 7.1, "1000 K": 7.4, "1300 K": 7.6}, "mean_linear_expansion_from_300_to_1000_K_1e-6_per_K": 6.9, "fully_quasi_harmonic_expansion_at_300_K_1e-6_per_K": 5.4, "mean_gruneisen_parameter_at_300_K": 0.91, "mean_frequency_by_third_of_the_modes_cm-1": {"lowest": 174, "middle": 383, "highest": 659}, "gruneisen_parameter_by_third_of_the_modes": {"lowest": 0.7, "middle": 1.1, "highest": 1.1}, "part_of_mean_expansion_by_third_of_the_modes_1e-6_per_K": {"lowest": 1.7, "middle": 2.2, "highest": 1.4}, "thermal_pressure_at_300_K_MPa_per_K": 2.5, "zero_point_swelling_percent_of_volume": 0.75, "volume_at_300_K_Å3_per_atom": 10.77, "density_at_300_K_g_per_cm3": 5.65, "static_bulk_modulus_GPa": 163, "bulk_modulus_at_0_K_GPa": 159, "bulk_modulus_at_300_K_GPa": 158, "heat_capacity_at_constant_pressure_at_300_K_J_per_K_mol_atoms": 18.0, "specific_heat_at_300_K_J_per_g_K": 0.492, "calculated_wavevectors": [{"at": "M", "modes_as_cm-1_and_gruneisen_parameter": [[69, -1.1], [69, -1.1], [83, -0.1], [83, -0.1], [90, 0.0], [90, 0.0], [121, 0.0], [121, 0.0], [123, 0.4], [123, 0.4], [135, 0.5], [135, 0.5], [140, 0.6], [140, 0.6], [146, 0.6], [146, 0.6], [155, 1.1], [155, 1.1], [159, 0.8], [159, 0.8], [164, 1.1], [164, 1.1], [166, 1.4], [166, 1.4], [167, 0.9], [167, 0.9], [168, 1.0], [168, 1.0], [177, 1.02], [177, 1.02], [182, 0.73], [182, 0.73], [189, 1.31], [189, 1.31], [197, 1.2], [197, 1.2], [217, 1.13], [217, 1.13], [221, 1.1], [221, 1.1], [229, 0.71], [229, 0.71], [233, 0.69], [233, 0.69], [237, 0.73], [237, 0.73], [246, 0.34], [246, 0.34], [259, 0.58], [259, 0.58], [261, 0.63], [261, 0.63], [269, 0.52], [269, 0.52], [285, 0.57], [285, 0.57], [287, 1.18], [287, 1.18], [289, 0.63], [289, 0.63], [299, 0.98], [299, 0.98], [307, 0.94], [307, 0.94], [318, 1.17], [318, 1.17], [326, 1.44], [326, 1.44], [328, 1.39], [328, 1.39], [344, 1.12], [344, 1.12], [356, 0.83], [356, 0.83], [360, 0.94], [360, 0.94], [386, 1.01], [386, 1.01], [387, 0.97], [387, 0.97], [397, 1.01], [397, 1.01], [413, 1.09], [413, 1.09], [427, 1.11], [427, 1.11], [431, 1.15], [431, 1.15], [433, 1.2], [433, 1.2], [445, 1.17], [445, 1.17], [448, 1.29], [448, 1.29], [457, 1.07], [457, 1.07], [467, 1.29], [467, 1.29], [473, 1.23], [473, 1.23], [508, 1.94], [508, 1.94], [529, 1.64], [529, 1.64], [533, 1.31], [533, 1.31], [539, 1.16], [539, 1.16], [549, 1.17], [549, 1.17], [554, 1.14], [554, 1.14], [579, 0.87], [579, 0.87], [587, 1.36], [587, 1.36], [599, 1.31], [599, 1.31], [602, 1.26], [602, 1.26], [608, 1.05], [608, 1.05], [619, 1.01], [619, 1.01], [625, 1.01], [625, 1.01], [627, 1.04], [627, 1.04], [662, 1.19], [662, 1.19], [678, 1.08], [678, 1.08], [683, 1.16], [683, 1.16], [685, 1.15], [685, 1.15], [704, 1.06], [704, 1.06], [721, 0.95], [721, 0.95], [723, 1.0], [723, 1.0], [733, 0.94], [733, 0.94], [733, 0.98], [733, 0.98], [750, 1.09], [750, 1.09], [754, 1.12], [754, 1.12], [760, 1.1], [760, 1.1], [767, 1.1], [767, 1.1], [769, 1.06], [769, 1.06]]}]}, "measured": ["Measured: density 5.72 g/cm³ (ordered spinel, X-ray density).", "Measured: volume 10.65 Å³/atom (diffraction)."], "structure": {"cell": {"a": 8.217}, "sites": [["Zn", "8c", 0.0026, 0.0026, 0.0026], ["Ge", "12d", 0.125, 0.3714, 0.8786], ["O", "8c", 0.3877, 0.3877, 0.3877], ["O", "24e", 0.0986, 0.1394, 0.3959]], "relaxed_in": "r²SCAN", "starting_structure": "a calculated one from the Materials Project"}, "ground_state": {"method": "r²SCAN", "program": "dft", "energy_above_hull_meV_per_atom": 5, "magnetic_order": "none"}, "notes_on_the_results": {"notes": ["The wavevectors were chosen by the learned potentials PET-OMAD and PET-MAD, which give 5.0 and 5.1 × 10⁻⁶/K for the mean coefficient at 300 K, on structures that the potentials relaxed and DFT didn't. In our tests on smaller cells such a set typically missed a denser one's mean coefficient by 1%, and one time in ten by 4%.", "Modes with a negative Grüneisen parameter cancel 2% of what the rest adds to the mean coefficient.", "In DFT the crystal has no imaginary mode at the wavevectors that were calculated for these numbers, near the volume that zero-point motion gives it. It is stable throughout the zone in the learned potentials PET-OMAD, PET-MAD and PET-OMat, on structures that the potentials relaxed and DFT didn't.", "A separate calculation of its harmonic spectrum, by frozen waves, found no imaginary mode at its own wavevectors."]}, "run_times": {"this_property": ["The learned potential PET-OMAD, relaxation, and quasi-harmonic phonons in supercells (52-atom unit cell): 3.9 min on 16 vCPUs (Intel Xeon).", "The learned potential PET-MAD, relaxation, and quasi-harmonic phonons in supercells (52-atom unit cell): 5.0 min on 16 vCPUs (AMD EPYC).", "The learned potential PET-OMat, relaxation, and quasi-harmonic phonons in supercells (52-atom unit cell): 5.0 min on 16 vCPUs (AMD EPYC).", "r²SCAN single point, 18 runs (52 atoms, 54 k-points): 48 to 93 s each on 4 vCPUs (AMD EPYC), summing to 19 min.", "r²SCAN single point, 40 runs (104 atoms, 16 k-points): 49 to 99 s each on 16 vCPUs, summing to 45 min.", "Together these used 17 vCPU-hours."]}}